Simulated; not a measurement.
{"formula": "ZnP2", "space_group": "P2_1/c", "property": "point defect", "of": {"defect": "S on P's site", "site": ["P", "4e", 0.3756, 0.573, 0.7165]}, "method": {"name": "r²SCAN supercell at one k-point, searched from several starting structures in PBEsol, corrected for its size, and set against HSE06's band edges, with the energies of the states that are stable or nearly so from a larger supercell of 96 atoms", "program": "VASP 6.6.1, with our DFT code for the band edges and the permittivity, and pydefect 0.10.1 for the correction", "known_error": "Twenty donors' levels were 0.15 eV from measured ones on average, but the seven deeper than 0.1 eV were 0.4 off and the worst 1.4; formation energies were 0.5 eV off for Schottky and Frenkel pairs, nearly all in halides, and a like calculation of neutral oxygen vacancies was 0.8 eV off; those tests had no larger supercell."}, "notes": ["Only the nearest neighbours are listed, so longer bonds may be left out. An element's sites are numbered in the order in which the structure lists them."], "caution": "Some of these results are doubtful; see the notes after them.", "values": {"host_band_gap_eV": 1.45, "stable_charges": [1, 0, -1], "transition_levels": [{"charges": "+1/0", "above_valence_band_eV": 0.57, "below_conduction_band_eV": 0.88}, {"charges": "0/-1", "above_valence_band_eV": 1.07, "below_conduction_band_eV": 0.38}], "formation_energy_with_fermi_level_at_valence_band_top_eV": {"+1": 1.11, "0": 1.68, "-1": 2.74}, "formation_energy_with_fermi_level_in_mid_gap_eV": 1.68, "growth_for_these_energies": {"favours_the_defect": "most", "chemical_potentials_from_elements_at_0_K_eV": {"S": -0.97, "P": 0.0}, "in_equilibrium_with": ["elemental P", "solid ZnS from the Materials Project"]}, "unpaired_electrons": {"+1": 0, "0": 1, "-1": 0}, "capture_of_a_carrier": {"charge_before": 1, "captures": "electron", "zero_phonon_line_eV": 0.88, "relaxation_energy_eV": 0.3, "mean_phonon_energy_meV": 26, "huang_rhys_factor": 11.6, "classical_barrier_to_nonradiative_capture_eV": 0.28, "emission_peak_if_radiative_eV": 0.58, "emission_width_at_300_K_eV": 0.3}}, "structure": {"cell": {"a": 8.811, "b": 7.264, "c": 7.533, "beta": 102.34}, "sites": [["Zn", "4e", 0.082, 0.2471, 0.3945], ["Zn", "4e", 0.3923, 0.5962, 0.2243], ["P", "4e", 0.0766, 0.744, 0.8948], ["P", "4e", 0.2351, 0.5191, 0.44], ["P", "4e", 0.242, 0.5157, 0.9282], ["P", "4e", 0.3756, 0.573, 0.7165]], "relaxed_in": "r²SCAN", "starting_structure": "a calculated one from the Materials Project"}, "ground_state": {"method": "r²SCAN", "program": "our DFT code", "energy_above_hull_meV_per_atom": 0, "magnetic_order": "none"}, "notes_on_the_results": {"notes": ["Charges from +1 to −1 were calculated, in a supercell of 48 atoms whose images lie 10.3 Å apart. There, at one mean-value k-point, away from Γ, VASP relaxed 41 defect structures with PBEsol, and then, with r²SCAN, the best at each charge that the defect held. A relaxation stops, often at its first step in the second functional, once it is predicted to gain under 4 meV more in the first or 8 meV in the second, and that gain is counted. One that runs out of steps may have up to 50 meV left. The size correction (after Kumagai and Oba) uses a static permittivity of 9.7 to 10.9 by axis. Each of three sites of P had its own search through the charges. The numbers here are for the site P4, on which the defect costs least in r²SCAN, to within 0.05 eV, at a charge of 0. Of the four sites that P has, only three were calculated.", "Aligned by the mean electrostatic potential, HSE06's valence-band top lies 0.29 eV below r²SCAN's, and its conduction-band bottom 0.17 eV above r²SCAN's, whose gap is 0.98 eV with the supercell's settings. Unless it is said below, a deep level stays put while those edges move, so its depth changes by that edge's shift.", "With r²SCAN, VASP also relaxed the states that are stable or nearly so in a larger supercell, of 96 atoms whose images lie 12.6 Å apart, and corrected them likewise. That changed their energies by +0.01 eV at +1, −0.02 eV at 0 and −0.01 eV at −1. The results include those changes, while the structures, the relaxation that follows a capture and any other state's energy are the first cell's. Counting from the valence-band top, the first cell alone gave (+1/0) at 0.60 eV; (0/−1) at 1.05 eV.", "At a charge of +1, it has 2 P at 2.22 to 2.25 Å and 2 Zn at 2.46 to 2.53 Å, where P had 2 P at 2.22 Å and 2 Zn at 2.35 to 2.41 Å. At a charge of 0, with one unpaired electron and 64% of the atoms' spin on one P and one S, it has 2 P at 2.20 to 2.56 Å and 2 Zn at 2.39 to 2.46 Å, where P had 2 P at 2.22 Å and 2 Zn at 2.35 to 2.41 Å. At a charge of −1, it has 1 P at 2.22 Å and 2 Zn at 2.36 to 2.42 Å, where P had 2 P at 2.22 Å and 2 Zn at 2.35 to 2.41 Å.", "At a charge of +1 the defect can capture an electron from the conduction-band bottom, which frees 0.88 eV. The atoms then move, by 2.5 amu^½ Å in mass-weighted distance, and give 0.30 eV to phonons, so the emission peaks at 0.58 eV. By the forces that set off that motion, the phonons' mean energy is 26 meV, and so the Huang–Rhys factor is 12. That makes the band 0.20 eV wide at half its height in the cold, and 0.30 eV at 300 K. The two states' parabolas cross 0.28 eV up, which is the classical barrier to capture without light. Any error in HSE06's gap passes into these energies. Stiff modes rule the phonons' mean energy, so the Huang–Rhys factor is a lower bound. In our tests in GaN, this method's emission peaks were 0.15 to 0.9 eV too low.", "The levels on the other sites are only for information, and are from r²SCAN's energies in the first supercell, counted from HSE06's valence-band top. On P1 it costs 0.10 eV less in mid-gap, and has (+1/0) at 0.95 eV; (0/−1) at 1.01 eV. On P3 it costs 0.05 eV more in mid-gap, and has (+1/0) at 0.71 eV; (0/−1) at 1.13 eV.", "Another form of this crystal is 1 meV per atom lower, so this one may be unstable to a distortion that this supercell can't hold.", "The remaining notes are on the crystal's structure and ground state.", "At its size, the gap in r²SCAN is typically 20 to 40% too narrow, by our tests, and can be under half the real one."]}, "run_times": {"this_property": ["Our DFT code, r²SCAN single point (24 atoms, 24 k-points): 12 s on 4 vCPUs (AMD EPYC).", "Our DFT code, HSE06 single point with band energies (24 atoms, 36 k-points, bands at 2 k-points): 2.0 min on 32 vCPUs (AMD EPYC).", "Our DFT code, r²SCAN single point with band energies (24 atoms, 40 k-points, bands at 4 k-points): 10 s on 16 vCPUs (AMD EPYC).", "Our DFT code, r²SCAN DFPT Γ-point phonons, permittivity and Born charges with their ground state (24 atoms, 54 k-points, 250-point k-mesh for the density and further k-points of its own for the field's response): 8.6 min on 16 vCPUs (AMD EPYC).", "pydefect, finite-size charge corrections, 40 runs: 2 to 4 s each on 4 vCPUs, summing to 1.7 min.", "Its runs, timed or not, include those on the perfect crystal, and any on an element, but not those behind its hull of competing phases."]}}